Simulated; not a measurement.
{"formula": "Hf3SnO8", "space_group": "P2", "property": "point defect", "of": {"defect": "Sn on Hf's site", "site": ["Hf", "1c", 0.5, 0.4998, 0]}, "method": {"name": "DD-RSH-CAM supercell at one k-point, with the atoms held where r²SCAN left them after a search in PBEsol, and corrected for its size", "program": "VASP 6.6.1, with our DFT code for the band gap and the permittivities, and pydefect 0.10.1 for the correction", "known_error": "This sort of defect wasn't checked systematically, but donors' levels deeper than 0.1 eV were 0.4 eV from measured ones on average, and anion vacancies' 0.2 eV."}, "notes": ["An electron that might trap itself beside it wasn't sought. This Sn has no valence electron left to give once the defect's charge is 0, so at +2 the further holes are on the host's atoms. Only the nearest neighbours are listed, so longer bonds may be left out.", "The remaining notes are on the crystal's structure and ground state.", "The gap in r²SCAN is typically 20 to 30% too narrow, by our tests."], "caution": "Some of these results are doubtful; see the notes after them.", "values": {"host_band_gap_eV": 6.81, "stable_charges": null, "transition_levels": [{"charges": "+2/+1", "above_valence_band_eV": null, "below_conduction_band_eV": null}, {"charges": "+1/0", "above_valence_band_eV": null, "below_conduction_band_eV": null}, {"charges": "0/-2", "above_valence_band_eV": null, "below_conduction_band_eV": null}]}, "structure": {"cell": {"a": 4.882, "b": 5.728, "c": 5.217, "beta": 90.51}, "sites": [["Hf", "1a", 0, 0, 0], ["Hf", "1b", 0, 0.6424, 0.5], ["Hf", "1c", 0.5, 0.4998, 0], ["Sn", "1d", 0.5, 0.1474, 0.5], ["O", "2e", 0.2208, 0.7115, 0.83], ["O", "2e", 0.231, 0.9239, 0.329], ["O", "2e", 0.2729, 0.4225, 0.3251], ["O", "2e", 0.2752, 0.2105, 0.8249]], "relaxed_in": "r²SCAN", "starting_structure": "a calculated one from the Materials Project"}, "ground_state": {"method": "r²SCAN", "program": "our DFT code", "energy_above_hull_meV_per_atom": 34, "magnetic_order": "none"}, "notes_on_the_results": {"notes": ["Charges from +2 to −2 were calculated, in a supercell of 96 atoms whose images lie 11.3 Å apart. There, at one mean-value k-point, away from Γ, VASP relaxed 20 defect structures with PBEsol, and then, with r²SCAN, the best at each charge that the defect held. A relaxation stops, often at its first step in the second functional, once it is predicted to gain under 4 meV more in the first or 8 meV in the second, and that gain is counted. One that runs out of steps may have up to 50 meV left. The size correction (after Kumagai and Oba) uses a static permittivity of 17 to 21 by axis. Of three sites it is on the one that is lowest at a charge of 0, by 0.08 and 0.09 eV in PBEsol. Its other charges were started only there, and on another site its levels may differ.", "VASP then ran DD-RSH-CAM on five of the defect's structures and on the perfect cell, with the atoms held. Those are the states that were stable in r²SCAN or might become so, and the hybrid hasn't tested any other charge. The valence-band top is the perfect cell's highest level, moved by r²SCAN's step from its k-point to the true top, and the gap of 6.8 eV is DD-RSH-CAM's by our DFT code. These values leave out spin–orbit coupling, which hardly changes the ground state's gap. DD-RSH-CAM's share of exact exchange falls from 100% at short range to 23% at long range, which is the inverse of the crystal's electronic permittivity, and is half way between at 0.3 Å. Where a band edge is made of d levels whose shell isn't full, DD-RSH-CAM's gap can be far too wide: by 1 to 3 eV in the monoxides from MnO to NiO (Liu et al., 2020, J. Phys.: Condens. Matter 32, 015502). In our tests it is 0.7 eV too wide in TiO₂, whose shell is empty, and in LiCoO₂, whose cobalt has no moment, it is 6.5 eV where HSE06 gives 4.2.", "The study in r²SCAN has these doubts. At a charge of −2, but for the move of the conduction-band bottom to HSE06's, electrons are bound hardly more deeply than in the perfect crystal, if at all, and may lie on the host. So that charge isn't counted. A hole traps itself beside it by 0.76 eV, and in the perfect crystal by 0.74 eV, so the defect hardly binds it, and the energy and levels at a charge of +1 aren't counted. Whether a charge more negative than 0 is stable isn't known, since that turns on an energy that this method can't give. The hybrid ran only on its structures, so a level beside a charge of +1 and −2 isn't settled here either.", "As the Fermi level rises through the gap, the defect's charge seems to go from +2 to +1, then 0, then −2. (+2/+1) isn't settled, and came out 0.66 eV above the valence-band top and 6.15 eV below the conduction-band bottom. (+1/0) isn't settled, and came out 1.46 eV above the valence-band top and 5.35 eV below the conduction-band bottom. (0/−2) isn't settled, and came out 5.59 eV above the valence-band top and 1.22 eV below the conduction-band bottom. It takes more than one electron at once (negative U), and there the charge −1 lies 0.60 eV higher.", "Counting from the valence-band top, the study from r²SCAN's energies, in HSE06's gap of 5.5 eV, has (+1/0) at 0.76 eV; (0/−2) at 4.80 eV. That puts (+1/0) 4.75 eV and (0/−2) 0.71 eV below HSE06's conduction-band bottom. That study's energy at a charge of +1 isn't plain r²SCAN's, whose self-interaction tends to spread a carrier. The trapped hole's energy is taken from its orbital, as calculated in the same structure without that carrier. Not all of that study's levels are settled.", "At a charge of 0, it has 6 O at 2.04 to 2.14 Å, where Hf had 6 O at 2.02 to 2.18 Å. At a charge of +1, with one unpaired electron and 80% of the atoms' spin on one O, it has 6 O at 2.02 to 2.11 Å, where Hf had 6 O at 2.02 to 2.18 Å. At a charge of −2, it has 6 O at 1.99 to 2.13 Å, where Hf had 6 O at 2.02 to 2.18 Å. At a charge of +2, it has 5 O at 1.94 to 2.07 Å, where Hf had 6 O at 2.02 to 2.18 Å (of which 1 O is now 2.39 Å away), and lies 0.3 Å off the site, and one O atom has moved 1.2 Å off its site, and two O have formed a bond of 1.52 Å.", "At a charge of +2, DD-RSH-CAM leaves a force of 1.6 eV/Å, net of any in the perfect cell, on an atom, so that state might gain up to some tenths of an eV by relaxing. With self-interaction taken out, the study in r²SCAN traps a hole 0.76 eV from the valence-band top, at a charge of +1. Methods can differ by half an eV or more on such a carrier, even on one structure."]}, "run_times": {"this_property": ["Our DFT code, r²SCAN DFPT permittivity and Born charges with their ground state (12 atoms, 72 k-points, further k-points of its own for the field's response): 1.8 min on 4 vCPUs (AMD EPYC 7R43).", "Our DFT code, RPA@r²SCAN dielectric matrix at one q-point with its ground state (12 atoms, 4 k-points, 1,310 empty bands, 150 eV screening cutoff): 55 s on 16 vCPUs (Intel Xeon).", "Our DFT code, DD-RSH-CAM single point (12 atoms, 36 k-points): 53 s on 16 vCPUs (AMD EPYC).", "Our DFT code, DD-RSH-CAM's screened stand-in single point with band energies (12 atoms, 36 k-points, bands at 2 k-points): 73 s on 16 vCPUs (AMD EPYC).", "Our DFT code, r²SCAN single point (12 atoms, 72 k-points): 16 s on 4 vCPUs (Intel Xeon Platinum 8488C).", "Our DFT code, HSE06 single point with band energies (12 atoms, 36 k-points, bands at 2 k-points): 48 s on 16 vCPUs (AMD EPYC).", "Our DFT code, r²SCAN single point with band energies (12 atoms, 128 k-points, bands at 4 k-points): 18 s on 4 vCPUs (Intel Xeon 6975P-C).", "Our DFT code, r²SCAN DFPT Γ-point phonons, permittivity and Born charges with their ground state (12 atoms, 72 k-points, further k-points of its own for the field's response): 28 s on 16 vCPUs (AMD EPYC).", "pydefect, finite-size charge corrections, 27 runs: 2 to 3 s each on 4 vCPUs, summing to 55 s.", "Its runs, timed or not, include those on the perfect crystal, and the semilocal search for the defect's structures."]}}